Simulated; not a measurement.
{"step": "SiO* → O* + Si*", "face": "tetragonal WSi₂(112)", "about": "Part of a network of reactions for the thermal atomic layer deposition of WSi2 on itself. The slab was cut from the crystal at rev-vdW-DF2's lattice (a = 3.226, c = 7.858 Å), and is 8.4 Å thick, with its lowest 57% of atoms held and Si outermost. In rev-vdW-DF2 it had the lowest surface energy of 19 endings of 9 low-index faces that aren't polar, each in its smallest cell, at chemical potentials midway between those of the film's equilibria with its two neighbouring solids. In rev-vdW-DF2's tests of this slab with Cl, CO and an adatom, a finer k-mesh than the energies' moved an energy of adsorption by up to 0.005 eV (0.3%), a wider cell (where the site was the same) by 0.04 eV (2.4%), and more held layers by 0.09 eV (5.5%), where the percentages are of those energies' mean size. Its outer atoms shift off their symmetric places, in patterns that lie within 0.02 eV a cell of one another. The film is taken to be this form of the crystal, though it may grow in another, or be amorphous.", "method": "Plane-wave PAW DFT in our DFT code. rev-vdW-DF2 made the structures and vibrations, from starts that learned potentials proposed, and r²SCAN+rVV10, optB88-vdW and RPBE are single points on those structures. optB88-vdW is close kin to rev-vdW-DF2, so their agreement shows little, and RPBE has no dispersion, so it binds large fragments too weakly. A star marks what is adsorbed. Each fragment is alone in its cell on a clean face, where a film that grows is crowded and rough. Energies are electronic, with no zero-point energy unless they say so. The slab is W24Si60, with its lowest 48 atoms held, in a cell of 1.24 nm² by 22.5 Å, with a dipole correction. Its k-mesh is 2×2 shifted for structures and 3×3 for energies, which are extrapolated from a Gaussian smearing of 0.2 eV. Each energy had a search for lower electronic states. rev-vdW-DF2's also tested for a magnet, and the other methods have spin only where it found one. Wavenumbers are with the slab held still, so by the reduced mass the stretch of a bond to one of its atoms is too low, by up to about half where that atom is much the lighter. Reactants and products are each at their lowest found, and apart, from runs that aren't among those timed here. Free molecules and solids were relaxed in rev-vdW-DF2 too, in cells and meshes of their own, and each method has one cutoff for them and the slab. Atoms count as bonded within 1.22 times the sum of their covalent radii plus 0.1 Å, and hollows of different stacking aren't told apart.", "search": "The learned potential PET-MAD began 18 scans and 40 guesses with the bonds half made, and refined the lowest, which it also tried at 24 other places. Another learned potential climbed from 32 copies of the lowest tops. DFT tried 4 of the lowest paths, and a lower one may exist. Moves between sites and conformers are taken to be faster than the step. One calculator jumped between all these structures, which is the likely cause of any warning on its trajectory's energy.", "known_errors": ["Against 15 barriers of small molecules on Ru, Rh, Ir and NiAl, derived from measurements (three are those of functionals that match molecular beams, one of them RPBE), the mean absolute error was 0.41 eV (46% of the mean size) in rev-vdW-DF2, 0.50 (55%) in r²SCAN+rVV10, 0.35 (39%) in optB88-vdW and 0.16 (18%) in RPBE. On average rev-vdW-DF2 put the 7 from the gas 0.56 eV (77%) too low, the 5 splittings on the surface 0.29 eV (31%) too low and the 3 recombinations 0.28 eV (22%) too high. In rev-vdW-DF2, 29 differences between them of over 0.2 eV (0.87 on average) were 58% off, and 86% had the right sign. So rev-vdW-DF2 missed our pass mark (0.2 eV and 25%, with differences under 50% off and 85% right in sign). RPBE met it. Trends between faces are barely tested. No measured case had a halogen, a precursor or a large ligand, or was on Mo or a silicide.", "No measured case had B, Si, P, a bare cluster or a C–C scission, and the error in an energy of formation grows with each atom.", "A random 162 steps were searched again on PET-MAD alone, about three times as hard and from another seed. In rev-vdW-DF2 its top was over 0.1 eV lower (about 14% of a typical barrier) in 24, and that much higher in 11. Only 10 of the lower ones were converged saddles that lead to the products, and those were at most 0.5 eV lower.", "As a test of the program alone, VASP made r²SCAN+rVV10 single points on the same structures for 1099 steps of smaller fragments without spin. Its barriers differed from our DFT code's by a mean 0.004 eV (0.6% of their mean size), and by at most 0.03."], "outcome": "The top is a saddle that was converged on DFT's forces, with a negative curvature along its mode. DFT relaxations from its two sides gave the structures before and after it. Those could stop at 0.05 eV/Å, so either may be a shelf and no true minimum.", "top_above_the_reactants_eV": {"rev-vdW-DF2": 0.39, "r²SCAN+rVV10": 0.34, "optB88-vdW": 0.41, "RPBE": 0.46, "range": "0.12 eV, 30% of their mean size (0.07 eV without RPBE)"}, "top_above_the_free_molecule_eV": {"rev-vdW-DF2": -2.06, "r²SCAN+rVV10": -2.47, "optB88-vdW": -1.91, "RPBE": -1.51, "range": "0.96 eV, 48% of their mean size (0.56 eV without RPBE)", "signs": "agree"}, "reaction_energy_eV": {"rev-vdW-DF2": 0.03, "r²SCAN+rVV10": -0.07, "optB88-vdW": 0.04, "RPBE": 0.12, "range": "0.19 eV, of values near zero (0.11 eV without RPBE)", "signs": "differ"}, "rates": {"about": "By transition-state theory, at kT/h over the highest in free energy of the top and the two sides, with no tunnelling, diffusion or count of equivalent paths. Where two fragments meet, a constant is per site, and is to be multiplied by both coverages. The adsorbate's atoms vibrate harmonically on a rigid slab, with imaginary modes and those under 50 cm⁻¹ raised to that, which understates the entropy of what is loosely bound.", "°C": [200, 300, 400], "forward": {"rev-vdW-DF2_zero_point_change_to_the_top_eV": -0.02, "rev-vdW-DF2_prefactor_over_the_top_at_300_°C_per_s": "3.5e+12", "log10_rate_constant_per_s": {"rev-vdW-DF2": [8.5, 9.2, 9.7], "r²SCAN+rVV10": [9.1, 9.7, 10.1], "optB88-vdW": [8.3, 9.1, 9.6], "RPBE": [7.8, 8.6, 9.2], "range": [1.3, 1.1, 0.9], "range_without_RPBE": [0.8, 0.6, 0.5]}}, "backward": {"rev-vdW-DF2_zero_point_change_to_the_top_eV": -0.01, "rev-vdW-DF2_prefactor_over_the_top_at_300_°C_per_s": "4.4e+12", "log10_rate_constant_per_s": {"rev-vdW-DF2": [8.9, 9.6, 10.1], "r²SCAN+rVV10": [8.4, 9.2, 9.7], "optB88-vdW": [8.8, 9.5, 10.0], "RPBE": [9.1, 9.7, 10.2], "range": [0.7, 0.5, 0.5], "range_without_RPBE": [0.5, 0.4, 0.4]}}, "from_the_gas": {"about": "Of an ideal gas that is trapped at every collision, and then either leaves or takes this step, on 15 sites a nm².", "collisions_per_site_and_s_at_10_Pa": [12000.0, 11000.0, 10000.0], "log10_chance_per_collision": {"rev-vdW-DF2": [0.0, 0.0, 0.0], "r²SCAN+rVV10": [0.0, 0.0, 0.0], "optB88-vdW": [0.0, 0.0, 0.0], "RPBE": [0.0, 0.0, 0.0], "range": [0.0, 0.0, 0.0], "range_without_RPBE": [0.0, 0.0, 0.0]}}}, "in_rev-vdW-DF2": {"apart": {"SiO*": "O to 1 Si; Si to 4 Si and 1 W", "O*": "O to 2 Si", "Si*": "Si to 4 Si and 1 W"}, "along_the_path": {"before": {"eV_against_the_top_on_the_structures_mesh": -0.22, "parting_O1–Si2_Å": 1.81, "bonded": "O to 1 Si and 1 W; Si to 4 Si and 1 W"}, "top": {"eV_against_the_top_on_the_structures_mesh": 0.0, "parting_O1–Si2_Å": 2.49, "bonded": "O to 1 Si and 1 W; Si to 4 Si and 1 W"}, "after": {"eV_against_the_top_on_the_structures_mesh": 0.0, "parting_O1–Si2_Å": 2.71, "bonded": "O to 1 Si and 1 W; Si to 4 Si and 1 W"}}, "at_the_top": {"bonds_to_the_slab_Å": {"O1–Si(s)": [1.62], "O1–W(s)": [2.27], "Si2–Si(s)": [2.5, 2.53, 2.55, 2.63], "Si2–W(s)": [3.03]}, "bader_charge_e": -1.21, "bader_charges_e": {"O1": -1.41, "Si2": 0.2}, "work_function_eV": {"clean": 4.63, "with_it": 4.71}, "d_band_centre_of_the_bonded_atoms_when_clean_eV": -0.31, "largest_move_of_a_slab_atom_Å": 0.43, "wavenumbers_cm-1": "38i 186 222 241 289 709", "structure_Å": "O1 0.00 0.00 0.82; Si2 -1.83 1.69 0.74; W(s) 0.83 0.69 -1.18; Si(s) -0.44 -1.29 -0.06; Si(s) -1.64 1.45 -1.78; W(s) -2.41 3.90 -1.25; Si(s) -3.25 -0.16 -0.49; Si(s) -0.04 3.04 -0.37; Si(s) -4.15 2.50 0.05"}}, "notes": ["No barrier was sought between the gas and its adsorbed state."], "doubts": ["Some of these results are doubtful; see the notes after them."], "notes_on_the_results": {"doubts": ["O* moves distant atoms of the slab by up to 0.49 Å, so its energy may include a change of the face itself."]}, "run_times": ["a search for a fragment's poses with the learned potential PET-MAD (86 atoms): 179 s on 16 vCPUs (AMD EPYC).", "a search for a step's saddles with the learned potential PET-MAD (86 atoms): 538 s on 16 vCPUs (AMD EPYC).", "rev-vdW-DF2 search for a saddle and its ends in our DFT code, with the learned potential PET-MAD choosing the steps, 2 runs (86 atoms): 224 to 811 s each on 16 vCPUs (AMD EPYC).", "rev-vdW-DF2 relaxation of a slab in our DFT code (84 atoms): 26 s on 16 vCPUs (AMD EPYC).", "rev-vdW-DF2 single point on a slab in our DFT code, with a search for lower electronic states, 3 runs (84 to 86 atoms): 18 to 300 s each on 16 vCPUs (AMD EPYC).", "r²SCAN+rVV10 single point on a slab in our DFT code, with a search for lower electronic states, 2 runs (84 to 86 atoms): 68 to 130 s each on 16 vCPUs (AMD EPYC).", "optB88-vdW single point on a slab in our DFT code, with a search for lower electronic states, 2 runs (84 to 86 atoms): 23 to 46 s each on 16 vCPUs (AMD EPYC).", "RPBE single point on a slab in our DFT code, with a search for lower electronic states, 2 runs (84 to 86 atoms): 18 to 31 s each on 16 vCPUs (AMD EPYC).", "searches for saddles and their ends with a learned potential, and not DFT (86 atoms): 22 s on one shared H100.", "rev-vdW-DF2 force constants of an adsorbate by finite differences in our DFT code (86 atoms): 150 s on 16 vCPUs (AMD EPYC)."]}